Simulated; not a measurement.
{"formula": "Li2SrGeSe4", "space_group": "I-42m", "property": "band gap", "method": {"name": "HSE06, without phonons or spin–orbit coupling, but for the values that name the coupling", "program": "dft", "known_error": "In our tests on 150 semiconductors to which it gave 1 to 4 eV, HSE06 missed the measured gap by 0.3 eV on average, and was up to about 1 eV too narrow in ionic ones."}, "notes": ["Coordinates of k are in the reciprocal axes of the conventional cell."], "values": {"band_gap_eV": 2.22, "gap_type": "direct", "valence_top_at": "zone-boundary point k = (0, 0, 1)", "conduction_bottom_at": "zone-boundary point k = (0, 0, 1)", "least_direct_gap_eV": 2.22, "band_gap_with_spin_orbit_eV": 2.21}, "structure": {"cell": {"a": 6.917, "c": 8.12}, "sites": [["Li", "4d", 0, 0.5, 0.25], ["Sr", "2a", 0, 0, 0], ["Ge", "2b", 0, 0, 0.5], ["Se", "8i", 0.1976, 0.1976, 0.334]], "relaxed_in": "r²SCAN", "starting_structure": "a calculated one, made by putting other elements into a structure from the Materials Project or the Crystallography Open Database and relaxing it with the learned potential PET-OMat"}, "ground_state": {"method": "r²SCAN", "program": "dft", "energy_above_hull_meV_per_atom": 0, "band_gap_eV": 1.69, "magnetic_order": "none"}, "notes_on_the_results": {"notes": ["The gap with spin–orbit coupling is HSE06's, less the 0.01 eV that the coupling takes from the gap in r²SCAN on this structure."]}, "run_times": {"this_property": ["HSE06 single point with band energies (8 atoms, 75 k-points, bands at 1 k-point): 20 s on 16 vCPUs (Intel Xeon).", "r²SCAN+SOC single point with band energies (8 atoms, 75 k-points, with a search for the band edges over many further k-points): 55 s on 16 vCPUs (Intel Xeon).", "Together these used 20 vCPU-minutes.", "Of these, the runs added for a study of the band edges with spin–orbit coupling (methods run: r²SCAN+SOC) used 15 vCPU-minutes.", "A calculation may also rest on runs that weren't added for it."]}}